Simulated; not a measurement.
{"formula": "PrFe4P12", "space_group": "Im-3", "property": "the elastic constants, and the bulk, shear and Young's moduli", "method": {"name": "small strains, starting from the crystal as relaxed in LDA", "program": "our DFT code", "run_in": "LDA", "as_run": ["Our DFT code strained the relaxed crystal, in LDA."], "in_general": "The cell is strained slightly along each independent direction, its atoms are relaxed, and the elastic constants are read from the stresses, in the ground state's own method and magnetic order. The moduli are Hill's means for a dense polycrystal at 0 K. They say how a perfect crystal gives at first, and nothing of when it yields or breaks. Our DFT code, VASP or ABINIT gives the forces and stresses, and our own scripts fit the constants to them. Outside our DFT code they also relax the atoms, and they correct VASP's stress for its cutoff.", "caveats": ["Our PAW files hold the 4f electrons of Pr in the core, as those of a trivalent ion, so its 4f moments and levels are left out unless a method treats that shell by name."]}, "notes": ["Our DFT code strained the relaxed crystal, in LDA."], "values": {"bulk_modulus_in_GPa": 182, "shear_modulus_in_GPa": 131, "Young's_modulus_in_GPa": 317}, "structure": {"cell": {"a": 7.69}, "sites": [["Pr", "2a", 0, 0, 0], ["Fe", "8c", 0.25, 0.25, 0.25], ["P", "24g", 0, 0.1536, 0.3525]], "relaxed_in": "LDA", "starting_structure": "a measured one from the Crystallography Open Database"}, "notes_on_the_results": {"notes": ["Elastic constants in GPa (atoms relaxed under strains of about 2%): C₁₁ = 371, C₁₂ = 87.6, C₄₄ = 125.", "A polycrystal, by Hill's mean: bulk modulus 182 GPa, shear modulus 131 GPa, Young's modulus 317 GPa, Poisson's ratio 0.21."]}, "run_times": {"this_calculation": ["Our DFT code, LDA relaxation in a fixed cell for the elastic constants, 2 runs (17 atoms, 10×10×10 k-mesh, 5 steps): 2.1 to 3.0 min each on 16 vCPUs (Intel Xeon)."]}}